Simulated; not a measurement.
{"formula": "Mg2Te2O7", "space_group": "Cm", "property": "dielectric response", "method": {"name": "r²SCAN perturbation theory, at 0 K", "program": "dft", "known_error": "In our tests against measurements, in r²SCAN, electronic permittivities of main-group and closed-shell compounds were typically 4% too high (65 crystals), and static ones under 20 were 4% off (85, mostly measured at room temperature)."}, "notes": ["The indices and the reflectance, at normal incidence, hold well below the gap and above the vibrations, and the polarisability is by Clausius and Mossotti's relation. A single permittivity is a mean over directions, and the single index and the reflectance follow from the mean electronic permittivity. The principal indices are listed lowest first, and the birefringence is their spread.", "Tensors have x along a and y in the plane of a and b, and a Born tensor is that of the atom at its site's listed position, with a row for each direction of the field. An element's sites are numbered in the structure's order.", "The listed frequencies are harmonic, at Γ and transverse, with each degenerate set given once. Stability away from Γ wasn't calculated.", "The values leave out spin–orbit coupling.", "The remaining notes are on the crystal's structure and ground state.", "The gap in r²SCAN is typically 20 to 30% too narrow, by our tests."], "caution": "Some of these results are doubtful; see the notes after them.", "values": {"static_permittivity": 10.8, "electronic_permittivity": 3.5, "ionic_permittivity": 7.29, "refractive_index": 1.87, "principal_refractive_indices": [1.774, 1.835, 1.994], "birefringence": 0.22, "reflectance_below_the_gap": 0.092, "electronic_polarisability_Å3_per_formula_unit": 15.7, "static_permittivity_tensor": [[15.7, 0, -1.11], [0, 9.62, 0], [-1.11, 0, 7.06]], "electronic_permittivity_tensor": [[3.97, 0, -0.07], [0, 3.37, 0], [-0.07, 0, 3.15]], "born_charges_e": [{"site": "Mg", "mean": 2.26, "tensor": [[2.0, -0.24, 0.07], [0.26, 2.25, -0.23], [-0.05, 0.05, 2.52]]}, {"site": "Te1", "mean": 4.5, "tensor": [[5.4, 0, -0.71], [0, 4.0, 0], [-0.48, 0, 4.1]]}, {"site": "Te2", "mean": 3.87, "tensor": [[5.99, 0, 0.19], [0, 3.36, 0], [-0.03, 0, 2.27]]}, {"site": "O1", "mean": -2.16, "tensor": [[-3.47, 0, -0.42], [0, -1.19, 0], [-0.48, 0, -1.81]]}, {"site": "O2", "mean": -1.84, "tensor": [[-1.93, 0, 0.43], [0, -1.63, 0], [0.53, 0, -1.95]]}, {"site": "O3", "mean": -2.0, "tensor": [[-3.66, 0, 0.14], [0, -1.0, 0], [0.56, 0, -1.33]]}, {"site": "O4", "mean": -1.74, "tensor": [[-1.69, 0.02, 0.14], [0.07, -1.95, -0.84], [0.04, -0.47, -1.58]]}, {"site": "O5", "mean": -1.71, "tensor": [[-1.47, -0.17, -0.02], [-0.17, -2.07, -0.41], [-0.04, -0.28, -1.58]]}], "infrared_active_frequencies_cm-1": [74, 119, 127, 165, 171, 186, 198, 237, 243, 251, 274, 306, 315, 331, 347, 375, 384, 397, 415, 502, 510, 529, 541, 626, 666, 712, 735, 768, 804, 806], "permittivity_that_each_adds": [0.33, 0.08, 1.48, 0.03, 0.12, 0.87, 0.06, 0.09, 0.02, 0.33, 0.1, 0.02, 0.95, 0.42, 0.68, 0.53, 0.01, 0.06, 0.04, 0.21, 0.28, 0.01, 0.08, 0.0, 0.15, 0.14, 0.08, 0.02, 0.07, 0.04], "other_optical_frequencies_cm-1": [], "highest_polar_longitudinal_frequency_cm-1": 854}, "structure": {"cell": {"a": 6.773, "b": 8.132, "c": 5.298, "beta": 96.07}, "sites": [["Mg", "4b", 0, 0.1984, 0], ["Te", "2a", 0.2654, 0, 0.567], ["Te", "2a", 0.7218, 0, 0.371], ["O", "2a", 0.0524, 0, 0.3054], ["O", "2a", 0.0801, 0, 0.8094], ["O", "2a", 0.4293, 0, 0.2801], ["O", "4b", 0.2349, 0.3285, 0.1356], ["O", "4b", 0.386, 0.1922, 0.6793]], "relaxed_in": "r²SCAN", "starting_structure": "a calculated one from the Alexandria database"}, "ground_state": {"method": "r²SCAN", "program": "dft", "energy_above_hull_meV_per_atom": 59, "magnetic_order": "none"}, "notes_on_the_results": {"notes": ["Of the 7.29 that the ions add to the mean permittivity, 1.48 comes from the vibration at 127 cm⁻¹ (kinetic energy 51% Te and 48% O), 0.95 from that at 315 cm⁻¹ (74% O, 15% Te and 10% Mg) and 0.87 from that at 186 cm⁻¹ (86% O). The lowest vibration that adds 0.1 or more is at 74 cm⁻¹ (70% O and 22% Mg), and adds 0.33. The polar vibrations' mean frequency, weighted by what each adds and taken over inverse squares, is 181 cm⁻¹.", "The lowest optical vibration's kinetic energy is 70% O and 22% Mg, and the highest one's 96% O.", "In this method a strain lowers the structure's energy, so it is mechanically unstable, and these values are for it undistorted."]}, "run_times": {"this_property": ["r²SCAN DFPT Γ-point phonons, permittivity and Born charges with their ground state (11 atoms, 75 k-points, further k-points of its own for the field's response): 18 s on 16 vCPUs (AMD EPYC)."]}}